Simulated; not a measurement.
{"formula": "Pd8SnP2", "space_group": "C2/m", "property": "plasma frequency and Fermi velocity", "method": {"name": "r²SCAN", "program": "The DFT code and BoltzTraP2 26.3.1", "known_error": "In our tests on 28 metals, its plasma frequencies missed the measured ones by 13% in the median and were mostly too high, most of all in the magnets Fe and FeSn, at 1.7 and 2.6 times the measured."}, "notes": ["BoltzTraP2 interpolated the bands from 2575 irreducible k-points. The sums over the Fermi surface are at 300 K, without spin–orbit coupling. The plasma frequency is Drude's, unscreened. All electrons are taken to have one mean free path λ, which isn't calculated. Correlations that make electrons heavier are left out."], "values": {"plasma_frequency_eV": 3.97, "rms_fermi_velocity_1e5_m_per_s": 4.83, "resistivity_times_mean_free_path_1e-16_ohm_m2": 16.1, "lowest_plasma_frequency_eV": 3.49, "highest_plasma_frequency_eV": 4.36, "resistivity_times_mean_free_path_along_best_axis_1e-16_ohm_m2": 14.1, "resistivity_times_mean_free_path_along_worst_axis_1e-16_ohm_m2": 19.3}, "structure": {"cell": {"a": 7.372, "b": 10.797, "c": 4.377, "beta": 104.65}, "sites": [["Pd", "4g", 0, 0.2485, 0], ["Pd", "4i", 0.3818, 0, 0.1899], ["Pd", "8j", 0.1949, 0.1315, 0.5907], ["Sn", "2a", 0, 0, 0], ["P", "4h", 0, 0.3228, 0.5]], "relaxed_in": "r²SCAN", "starting_structure": "a calculated one from the Alexandria database"}, "ground_state": {"method": "r²SCAN", "program": "dft", "energy_above_hull_meV_per_atom": 21, "magnetic_order": "none"}, "notes_on_the_results": {"notes": ["The plasma frequency is 4.36 eV along b, 4.02 at 14° from [10−1] and 3.49 at 16° from [101], with a root mean square of 3.97. On their own k-mesh, these sums have 0.40 states per eV and atom at the Fermi level.", "The resistivity times λ is 14.1 × 10⁻¹⁶ Ω m² along b, 15.6 at 9° from [10−1] and 19.3 at 20° from [101], with a harmonic mean of 16.1."]}, "run_times": {"this_property": ["r²SCAN single point with band energies, 9 runs (11 atoms, 288 k-points): from 17 s (bands at 128 k-points) to 33 s (bands at 938 k-points) on 16 vCPUs (AMD EPYC), summing to 4.0 min.", "BoltzTraP2, band interpolation and Boltzmann transport, 4 runs (11 atoms): from 6 s (5 bands, 128 irreducible k-points) to 58 s (6 bands, 2,575 irreducible k-points) on 4 vCPUs (AMD EPYC), summing to 81 s.", "Together these used 69 vCPU-minutes."]}}